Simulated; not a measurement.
{"formula": "W2Co21B6", "space_group": "Fm-3m", "property": "a calculation that gave no result", "of": {"calculation": "the vibrations' shifts with pressure"}, "method": {"name": "the vibrations' shifts with pressure, for the crystal as relaxed in r²SCAN", "program": "dft"}, "notes": ["The remaining notes are on the crystal's structure and ground state.", "r²SCAN puts the magnetic metals Cr, Fe and Co too low in energy beside many of their compounds, so one that has been made can seem unstable, most of all where that element is among its competing phases.", "r²SCAN can give a metal moments that are too large, or that the real one lacks, and can choose the wrong order."], "structure": {"cell": {"a": 10.405}, "sites": [["W", "8c", 0.25, 0.25, 0.25], ["Co", "4a", 0, 0, 0], ["Co", "32f", 0.3822, 0.3822, 0.3822], ["Co", "48h", 0, 0.1713, 0.1713], ["B", "24e", 0.275, 0, 0]], "relaxed_in": "r²SCAN", "starting_structure": "a measured one from the Crystallography Open Database"}, "ground_state": {"method": "r²SCAN", "program": "dft", "energy_above_hull_meV_per_atom": 23, "magnetic_order": "ferromagnetic"}, "notes_on_the_results": {"notes": ["The force constants of the relaxed, squeezed and stretched cells couldn't all be had. The electrons, or their response, did not reach self-consistency."]}, "run_times": {"this_calculation": ["r²SCAN relaxation in a fixed cell, 3 runs (29 atoms, 7×7×7 k-mesh, spin-polarised, 3 steps): 42 to 87 s each on 16 vCPUs (AMD EPYC), summing to 3.0 min.", "r²SCAN finite-difference Γ-point phonons with their ground state, with its SCF unconverged, 3 runs (29 atoms, 7×7×7 k-mesh, spin-polarised): 1.7 to 3.3 min each on 16 vCPUs (AMD EPYC), summing to 6.9 min.", "Together these used 2.6 vCPU-hours."]}}